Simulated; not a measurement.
{"formula": "CrFe4Ir", "space_group": "F-43m", "property": "Bader charges", "method": {"name": "r²SCAN, with Bader's analysis of the density", "program": "our DFT code", "known_error": "In our tests on over 100 crystals, our DFT code's and VASP's mean charges of an element differed by 0.01 e in the median, and by about 0.3 e at most, in perchlorates, where our DFT code's match a calculation with all the electrons."}, "notes": ["A Bader charge is not an oxidation state: in a salt it's usually smaller, and in an alloy it also counts how the atoms share the space.", "Our own script averages the atoms' charges, and gives any maximum of the density on a bond between two like atoms of a non-metal or metalloid to those atoms.", "Electrons between the atoms, as in an electride, count as an atom's unless the density has a maximum there.", "The values leave out spin–orbit coupling.", "The remaining notes are on the crystal's structure and ground state.", "r²SCAN puts the magnetic metals Cr, Fe and Co too low in energy beside many of their compounds, so one that has been made can seem unstable, most of all where that element is among its competing phases.", "r²SCAN can give a metal moments that are too large, or that the real one lacks, and can choose the wrong order."], "values": {"mean_charges_e": {"Cr": 0.85, "Fe": 0.08, "Ir": -1.18}, "mean_basin_volumes_Å3": {"Cr": 11.1, "Fe": 11.1, "Ir": 20.2}}, "structure": {"cell": {"a": 6.716}, "sites": [["Cr", "4a", 0, 0, 0], ["Fe", "16e", 0.6245, 0.6245, 0.6245], ["Ir", "4c", 0.25, 0.25, 0.25]], "relaxed_in": "r²SCAN", "starting_structure": "a calculated one from the Alexandria database"}, "ground_state": {"method": "r²SCAN", "program": "our DFT code", "energy_above_hull_meV_per_atom": 113, "magnetic_order": "ferrimagnetic"}, "run_times": {"this_property": ["Our DFT code, r²SCAN single point with Bader charges (6 atoms, 11×11×11 k-mesh, spin-polarised): 29 s on 4 vCPUs (AMD EPYC)."]}}